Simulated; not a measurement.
{"formula": "CsNbB2O6", "space_group": "Pmn2_1", "property": "point defect", "of": {"defect": "Si on B's site"}, "method": {"name": "DD-RSH-CAM supercell at one k-point, with the atoms held where r²SCAN left them after a search in PBEsol, and corrected for its size", "program": "VASP 6.6.1, with our DFT code for the band gap and the permittivities, and pydefect 0.10.1 for the correction", "known_error": "Seventeen donors' levels were 0.19 eV from measured ones on average, but the six deeper than 0.1 eV were 0.4 off and the worst 1.7."}, "notes": ["Charges from +1 to −1 were calculated, in a supercell of 80 atoms whose images lie 11.0 Å apart. There, at one mean-value k-point, away from Γ, VASP relaxed ten defect structures with PBEsol, and then, with r²SCAN, the best at each charge that the defect held. A relaxation stops, often at its first step in the second functional, once it is predicted to gain under 4 meV more in the first or 8 meV in the second, and that gain is counted. One that runs out of steps may have up to 50 meV left. The size correction (after Kumagai and Oba) uses a static permittivity of 8.4 to 10.6 by axis.", "VASP then ran DD-RSH-CAM on four of the defect's structures and on the perfect cell, with the atoms held. Those are the states that were stable in r²SCAN or might become so, and the hybrid hasn't tested any other charge. The valence-band top is the perfect cell's highest level, moved by r²SCAN's step from its k-point to the true top, and the gap of 6.8 eV is DD-RSH-CAM's by our DFT code. DD-RSH-CAM's share of exact exchange falls from 100% at short range to 31% at long range, which is the inverse of the crystal's electronic permittivity, and is half way between at 0.4 Å. Where a band edge is made of d levels whose shell isn't full, DD-RSH-CAM's gap can be far too wide: by 1 to 3 eV in the monoxides from MnO to NiO (Liu et al., 2020, J. Phys.: Condens. Matter 32, 015502). In our tests it is 0.7 eV too wide in TiO₂, whose shell is empty, and in LiCoO₂, whose cobalt has no moment, it is 6.5 eV where HSE06 gives 4.2.", "Only the nearest neighbours are listed, so longer bonds may be left out.", "The remaining notes are on the crystal's structure and ground state.", "In a wide-gap oxide of Ti, V, Nb, Ta, Mo or W, the gap in r²SCAN is typically 0 to 15% below the measured edge of absorption, by our tests."], "caution": "Some of these results are doubtful; see the notes after them.", "structure": {"cell": {"a": 7.579, "b": 3.996, "c": 9.766}, "sites": [["Cs", "2a", 0, 0.0305, 0], ["Nb", "2a", 0, 0.3859, 0.3897], ["B", "4b", 0.1632, 0.5111, 0.678], ["O", "2a", 0, 0.5346, 0.7439], ["O", "2a", 0, 0.937, 0.3889], ["O", "4b", 0.1765, 0.4408, 0.5429], ["O", "4b", 0.191, 0.4346, 0.2551]], "relaxed_in": "r²SCAN", "starting_structure": "a measured one from the Crystallography Open Database"}, "values": {"host_band_gap_eV": 6.82, "stable_charges": [1, 0, -1], "transition_levels": [{"charges": "+1/0", "above_valence_band_eV": 5.65, "below_conduction_band_eV": 1.16}, {"charges": "0/-1", "above_valence_band_eV": 5.78, "below_conduction_band_eV": 1.04}]}, "ground_state": {"method": "r²SCAN", "program": "our DFT code", "energy_above_hull_meV_per_atom": 0, "magnetic_order": "none"}, "notes_on_the_results": {"notes": ["As the Fermi level rises through the gap, the defect's charge goes from +1 to 0, then −1. (+1/0) lies 5.65 eV above the valence-band top and 1.16 eV below the conduction-band bottom. (0/−1) lies 5.78 eV above the valence-band top and 1.04 eV below the conduction-band bottom.", "Counting from the valence-band top, the study from r²SCAN's energies, in HSE06's gap of 4.8 eV, has (+1/0) at 4.13 eV; (0/−1) unsettled at 4.50 eV. That puts (+1/0) 0.68 eV below HSE06's conduction-band bottom. That study's energy at a charge of 0 isn't plain r²SCAN's, whose self-interaction tends to spread a carrier. The trapped electron's energy is taken from its orbital, as calculated in the same structure without that carrier.", "At a charge of +1, it has 4 O at 1.60 to 1.70 Å, where B had 3 O at 1.35 to 1.40 Å, and lies 1.1 Å off the site, and one O atom has moved 1.1 Å towards the defect's site. At a charge of 0, with one unpaired electron and 89% of the atoms' spin on one Nb, it has 4 O at 1.57 to 1.72 Å, where B had 3 O at 1.35 to 1.40 Å, and lies 1.1 Å off the site, and 2 O atoms have moved 0.8 to 1.0 Å off their sites. At a charge of −1, it has 3 O at 1.63 to 1.68 Å, where B had 3 O at 1.35 to 1.40 Å, and lies 1.0 Å off the site, and one B atom has moved 0.9 Å towards the defect's site.", "At a charge of 0, DD-RSH-CAM leaves a force of 1.1 eV/Å, net of any in the perfect cell, on an atom, so that state might gain up to some tenths of an eV by relaxing. With self-interaction taken out, the study in r²SCAN traps an electron 0.68 eV from the conduction-band bottom, at a charge of 0. Methods can differ by half an eV or more on such a carrier, even on one structure.", "The charge 0 is stable by only 0.06 eV, which is within this method's error, so it may not be stable at all. In the study in r²SCAN, the last electron at a charge of −1 is bound hardly more deeply, if at all, than one that traps itself in the perfect crystal, which gains 0.27 eV with its self-interaction avoided. So it may belong or pass to the host, and that charge may not be stable."]}, "run_times": {"this_property": ["Our DFT code, r²SCAN DFPT permittivity and Born charges with their ground state (20 atoms, 36 k-points, further k-points of its own for the field's response): 16 s on 16 vCPUs (AMD EPYC).", "Our DFT code, RPA@r²SCAN dielectric matrix at one q-point with its ground state (20 atoms, 2 k-points, 1,234 empty bands, 150 eV screening cutoff): 23 s on 16 vCPUs (AMD EPYC).", "Our DFT code, DD-RSH-CAM single point (20 atoms, 20 k-points): 61 s on 16 vCPUs (Intel Xeon).", "Our DFT code, DD-RSH-CAM's screened stand-in single point with band energies (20 atoms, 20 k-points, bands at 4 k-points): 1.8 min on 16 vCPUs (AMD EPYC).", "Our DFT code, r²SCAN single point (20 atoms, 36 k-points): 16 s on 4 vCPUs (Intel Xeon).", "Our DFT code, HSE06 single point with band energies (20 atoms, 20 k-points, bands at 4 k-points): 45 s on 16 vCPUs (AMD EPYC).", "Our DFT code, r²SCAN single point with band energies (20 atoms, 72 k-points, bands at 4 k-points): 23 s on 4 vCPUs (AMD EPYC).", "Our DFT code, r²SCAN DFPT Γ-point phonons, permittivity and Born charges with their ground state (20 atoms, 36 k-points, further k-points of its own for the field's response): 57 s on 16 vCPUs (AMD EPYC).", "pydefect, finite-size charge corrections, 16 runs: 2 to 4 s each on 4 vCPUs, summing to 43 s.", "Its runs, timed or not, include those on the perfect crystal, and the semilocal search for the defect's structures."]}}